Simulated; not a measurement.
{"formula": "AuRu(PO4)2", "space_group": "P-1", "property": "Mössbauer parameters", "of": {"nucleus": "197Au"}, "method": {"name": "r²SCAN", "program": "dft", "known_error": "Those of linear gold(I) were 11 to 38% too small, and those of square-planar gold(III) up to 1.9 mm/s off, most of all where the measured one is near zero. These runs use the DFT code's usual PAW data, as the ground state did."}, "notes": ["The hyperfine field rests on the calculated magnetic order, leaves out its orbital and dipolar parts, which can be as large, and isn't given as a value. It has hardly been tested at this nucleus, and may be several times off.", "Spin–orbit coupling is left out, which can move the gradients at and beside Au. In our tests it moved some heavy elements' by next to nothing, and Bi's in Bi₂Se₃ by over half.", "The gradients are those of the magnetic state, whose order, uneven filling of the orbitals or slight distortion can give a site a gradient or an asymmetry that the structure's symmetry forbids.", "The line was fitted to shifts from −1.47 to +2.45 mm/s, so one outside that range may be further off.", "The remaining notes are on the crystal's structure and ground state.", "The magnetic orders were compared without spin–orbit coupling, which is strong on Ru, and can change which is lowest.", "r²SCAN can choose the wrong magnetic order, or give one to a crystal that really has none."], "caution": "The crystal's structure or ground state is in some doubt; see the notes after the results.", "structure": {"cell": {"a": 4.694, "b": 4.998, "c": 7.328, "alpha": 81.32, "beta": 87, "gamma": 64.5}, "sites": [["Au", "1a", 0, 0, 0], ["Ru", "1b", 0, 0, 0.5], ["P", "2i", 0.3524, 0.3135, 0.712], ["O", "2i", 0.2253, 0.2243, 0.5542], ["O", "2i", 0.2278, 0.2586, 0.9016], ["O", "2i", 0.2771, 0.8756, 0.2825], ["O", "2i", 0.2886, 0.6448, 0.6674]], "relaxed_in": "r²SCAN", "starting_structure": "a calculated one from the Alexandria database"}, "values": {"sites": {"Au": {"isomer_shift_mm_per_s": null, "quadrupole_splitting_mm_per_s": -2.21, "Vzz_1e21_V_per_m2": -19.9, "asymmetry": 0.55, "Vzz_axis": "towards a neighbouring O", "contact_hyperfine_field_T": null}}}, "ground_state": {"method": "r²SCAN", "program": "dft", "energy_above_hull_meV_per_atom": 60, "magnetic_order": "antiferromagnetic"}, "notes_on_the_results": {"notes": ["The parameters are for atoms at rest. Velocities are for the γ ray of 77.3 keV. The splitting has the sign of eQVzz, for the ground level's tabulated quadrupole moment Q of +547 mb (Stone, IAEA, INDC(NDS)-0833, 2021).", "At Au the isomer shift comes out as −3.17 mm/s.", "At Au the calculation gives a contact hyperfine field of size 69.2 T.", "By Löwdin's projections in the DFT code, Au's d orbitals hold 9.31 electrons, and dxy + dx²−y² − (dxz + dyz)/2 − dz² is +0.38, with z along the axis of Vzz. These counts move charge from anions to cations, so they compare only between sites with like neighbours, and to about 0.03 electron. A positive imbalance makes Vzz more positive, but uneven p orbitals, which aren't counted, often outweigh it.", "The isomer shift is against a source in Pt, from the density at the nucleus by a straight line that is fitted to the measured shifts of 12 sites. It misses those by nearly a fifth of their range, so the shift isn't given as a value.", "The remaining notes are on the crystal's structure and ground state.", "The crystal's relaxation began in space group C2/m with 12 atoms in the primitive cell, and didn't keep that symmetry.", "Against the structure on which the magnetic orders were first compared, the lowest one's relaxation strains the crystal by up to 7.1% and shifts atoms by up to 0.40 Å.", "Without a U, the gap in r²SCAN of a compound with moments on an open d shell can be several times too narrow."]}, "run_times": {"this_property": ["r²SCAN single point with electric field gradients (24 atoms, 294 k-points, spin-polarised): 52 s on 16 vCPUs (Intel Xeon).", "r²SCAN single point (24 atoms, 294 k-points, spin-polarised): 72 s on 16 vCPUs (AMD EPYC).", "Together these used 33 vCPU-minutes."]}}